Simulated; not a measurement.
{"material": "HfO2 with Ba on 6.25% of the cation sites and W on 6.25% of the cation sites, stress-free", "series": ["Fluorite oxides with 2 Ba on cation sites and 2 W on cation sites, in a cell of 32 formula units, stress-free: the host changes", "HfO2 with 2 X on cation sites and 2 W on cation sites, in a cell of 32 formula units, stress-free: the element X changes", "HfO2 with n Ba on cation sites and n W on cation sites, in a cell of 32 formula units, stress-free: the number n changes"], "method": "Plane-wave PAW DFT in our DFT code, with static nuclei, in a neutral periodic cell of 32 formula units, Hf28Ba2W2O64. Structures were searched with the learned potential PET-MAD, which also proposed the steps, and relaxed on r²SCAN+rVV10's forces at the k-point (¼, ¼, ¼). Values in r²SCAN, PBEsol and LDA are each relaxed again in that functional, on its own lattice, and HSE06's are single points on the r²SCAN+rVV10 structures. Energies, gaps and charges are taken on four k-points that include Γ, after a search for lower electronic states, which also tries spin in the main method, and in the others if the gap is narrow. A gap is between the last filled and the first empty level there, a defect's included. The smooth cutoff is centred at 570 eV, or 510 eV in HSE06. The cell's edges are free and its angles held, but for the monoclinic phase's own. The polar phase's long axis is a, its polar and spacer layers alternate along b, and its polar axis is c. Space groups are those of the pure oxides. Each phase was tested for a plateau by relaxing its atoms further, towards 0.001 eV/Å, and then its cell if they moved, and any fall of over 0.5 meV per formula unit was kept. The cations are in one fixed quasi-random arrangement. Coordinations are Hoppe's effective ones, with their weighted bond lengths. The search for the tetragonal phase leans against forms in which Hf and Zr lose their eighth bond, and of two searches for a sevenfold phase, one that keeps it whole is preferred to one that half collapses. Two cells' levels are lined up by the mean electrostatic potential at their O atoms. There is no vibrational, surface or interface energy.", "known_errors": ["The checks against measurements give mean differences, for r²SCAN+rVV10 unless another method is named. Our marks were set beforehand. A value's is in brackets, and changes between compositions or stresses have to be within 50% of their size, with 80% going the right way.", "The polar phase's lattice constants, against measured ones of HfO2 with Ce, Y or Zr and of ZrO2: 0.6% off on 16 values (mark 1%). This met our marks.", "The HSE06 gap, against a film of Hf0.5Zr0.5O2: 6% too high on 1 value (mark 10%). This met our marks.", "The tetragonal phase's energy over the monoclinic's at 0 K, against the heats of that change in hot HfO2 and ZrO2: 28% too high on 2 values (mark 30%); the change is 98% off. This missed our marks.", "Whether the dopants with which one lab found a high remanent polarisation (Y, La, Sr, Ba, Nd, Sm and Er) favour polar over monoclinic HfO2, at 6.25%, more than those with a low one (Al, Ga, In, Mg, Co and Ni): 42 of 42 pairs go the right way. This met our marks. The order within either group wasn't tested.", "Which way HfO2's phases move with more Y, Sr, Ba, Mg or Ce, against experiment: 5 of 6 go the right way. This met our marks. The wrong one is Mg's.", "Other dopants weren't checked, nor the effects of vacancies or strain.", "VASP's r²SCAN+rVV10 differs by 6% on 23 energies (of 36 meV per formula unit on average).", "In undoped crystals, on 33 energies (of 47 meV per formula unit on average), the differences from the RPA are 6% for r²SCAN+rVV10, 33% for r²SCAN, 13% for PBEsol, 35% for LDA and 50% for HSE06.", "A doped cell's stress-free phases are searched twice, the second time harder. So a lower form may remain.", "Another quasi-random arrangement of the dopants changed 84 energies between phases by 24% on average, and 28 meV per formula unit at most."], "doubts": ["Some of these results are doubtful; see the notes after them."], "energy_over_the_polar_phase_meV_per_formula_unit": {"monoclinic (P2₁/c)": {"r²SCAN+rVV10": -20.7, "r²SCAN": -41.4, "PBEsol": -32.3, "LDA": -19.8, "HSE06": -56.7, "methods_agree_on_the_sign": "yes"}, "antipolar orthorhombic (Pbca)": {"r²SCAN+rVV10": -14.5, "r²SCAN": -7.0, "PBEsol": -11.4, "LDA": -15.0, "HSE06": -5.4, "methods_agree_on_the_sign": "yes"}, "tetragonal (P4₂/nmc)": {"r²SCAN+rVV10": -5.5, "r²SCAN": -4.9, "PBEsol": -5.3, "LDA": -6.4, "HSE06": -12.0, "methods_agree_on_the_sign": "yes"}, "non-polar orthorhombic (Pbcn)": {"r²SCAN+rVV10": 7.8, "r²SCAN": -25.4, "PBEsol": 8.7, "LDA": 42.8, "HSE06": -42.7, "methods_agree_on_the_sign": "no"}}, "lowest_of_these": {"r²SCAN+rVV10": "monoclinic", "r²SCAN": "monoclinic", "PBEsol": "monoclinic", "LDA": "monoclinic", "HSE06": "monoclinic"}, "r²SCAN+rVV10_over_the_polar_phase_in_two_other_quasi_random_arrangements_searched_once_meV_per_formula_unit": [{"antipolar": -20.3, "tetragonal": -24.7, "Pbcn": -13.9}, "no polar phase was found"], "changes": {"from": "HfO2, stress-free", "the monoclinic (P2₁/c) phase's energy over the polar phase's, in meV per formula unit": {"r²SCAN+rVV10": 23.5, "r²SCAN": 20.3, "PBEsol": 28.5, "LDA": 29.8, "HSE06": 12.6, "methods_agree_on_the_sign": "yes"}, "the antipolar orthorhombic (Pbca) phase's energy over the polar phase's, in meV per formula unit": {"r²SCAN+rVV10": 5.3, "r²SCAN": 9.0, "PBEsol": 5.3, "LDA": 3.6, "HSE06": 8.0, "methods_agree_on_the_sign": "yes"}, "the tetragonal (P4₂/nmc) phase's energy over the polar phase's, in meV per formula unit": {"r²SCAN+rVV10": -86.8, "r²SCAN": -87.6, "PBEsol": -80.6, "LDA": -74.7, "HSE06": -89.2, "methods_agree_on_the_sign": "yes"}, "the non-polar orthorhombic (Pbcn) phase's energy over the polar phase's, in meV per formula unit": {"r²SCAN+rVV10": -58.1, "r²SCAN": -45.8, "PBEsol": -53.9, "LDA": -80.2, "HSE06": -38.6, "methods_agree_on_the_sign": "yes"}, "the polar phase's gap, in eV": {"r²SCAN+rVV10": -2.3, "r²SCAN": -2.15, "PBEsol": -2.02, "LDA": -2.09, "HSE06": -2.42, "methods_agree_on_the_sign": "yes"}, "the polar phase's last filled and first empty levels, in eV": {"HSE06": [0.33, -2.1]}}, "phases": {"polar orthorhombic (Pca2₁)": {"search": "PET-MAD relaxed 51 starts, of which 48 kept this phase, and r²SCAN+rVV10 refined 2.", "r²SCAN+rVV10": {"a_b_c_A": [5.266, 5.078, 5.1], "volume_per_cation_site_A3": 34.09, "by_element": {"Ba": {"coordination": 7.0, "bond_A": 2.498, "bader_charge_e": 1.54}, "Hf": {"coordination": 6.5, "bond_A": 2.13, "bader_charge_e": 2.73}, "W": {"coordination": 6.0, "bond_A": 1.96, "bader_charge_e": 3.12}, "O": {"coordination": 3.1, "bond_A": 2.114, "bader_charge_e": -1.34}}, "mean_anion_shifts_from_fluorite_A": {"tetragonal_along_a": 0.352, "polar_along_c": 0.274, "antipolar_along_c": 0.27}, "rms_shift_from_the_pure_phase_A": 0.17}, "r²SCAN": {"a_b_c_A": [5.326, 5.091, 5.121]}, "PBEsol": {"a_b_c_A": [5.262, 5.077, 5.099]}, "LDA": {"a_b_c_A": [5.209, 5.035, 5.053]}, "gap_eV": {"r²SCAN+rVV10": 2.68, "r²SCAN": 2.83, "PBEsol": 2.36, "LDA": 2.28, "HSE06": 3.72}}, "monoclinic (P2₁/c)": {"search": "PET-MAD relaxed 51 starts, of which 51 kept this phase, and r²SCAN+rVV10 refined 2.", "r²SCAN+rVV10": {"a_b_c_A": [5.387, 5.173, 5.166], "angles_deg": [90.0, 90.0, 97.5], "volume_per_cation_site_A3": 35.68, "by_element": {"Ba": {"coordination": 6.5, "bond_A": 2.497, "bader_charge_e": 1.55}, "Hf": {"coordination": 6.3, "bond_A": 2.116, "bader_charge_e": 2.72}, "W": {"coordination": 5.5, "bond_A": 1.912, "bader_charge_e": 3.15}, "O": {"coordination": 3.0, "bond_A": 2.097, "bader_charge_e": -1.34}}}, "r²SCAN": {"a_b_c_A": [5.424, 5.195, 5.16], "angles_deg": [90.0, 90.0, 97.3]}, "PBEsol": {"a_b_c_A": [5.37, 5.17, 5.178], "angles_deg": [90.0, 90.0, 98.0]}, "LDA": {"a_b_c_A": [5.245, 5.098, 5.184], "angles_deg": [90.0, 90.0, 98.9]}, "gap_eV": {"r²SCAN+rVV10": 2.86, "r²SCAN": 2.93, "PBEsol": 2.46, "LDA": 2.16, "HSE06": 3.91}, "last_filled_and_first_empty_levels'_shifts_from_the_polar_phase_eV": {"HSE06": [-0.03, 0.17]}}, "antipolar orthorhombic (Pbca)": {"search": "PET-MAD relaxed 51 starts, of which 51 kept this phase, and r²SCAN+rVV10 refined 2.", "r²SCAN+rVV10": {"a_b_c_A": [5.243, 5.048, 5.099], "volume_per_cation_site_A3": 33.74, "by_element": {"Ba": {"coordination": 7.1, "bond_A": 2.497, "bader_charge_e": 1.54}, "Hf": {"coordination": 6.6, "bond_A": 2.134, "bader_charge_e": 2.72}, "W": {"coordination": 6.5, "bond_A": 1.982, "bader_charge_e": 3.13}, "O": {"coordination": 3.2, "bond_A": 2.119, "bader_charge_e": -1.34}}}, "r²SCAN": {"a_b_c_A": [5.255, 5.064, 5.117]}, "PBEsol": {"a_b_c_A": [5.24, 5.048, 5.098]}, "LDA": {"a_b_c_A": [5.197, 5.004, 5.05]}, "gap_eV": {"r²SCAN+rVV10": 2.31, "r²SCAN": 2.33, "PBEsol": 2.0, "LDA": 1.96, "HSE06": 3.35}, "last_filled_and_first_empty_levels'_shifts_from_the_polar_phase_eV": {"HSE06": [0.21, -0.16]}}, "tetragonal (P4₂/nmc)": {"search": "PET-MAD relaxed 75 starts, of which 74 kept this phase, and r²SCAN+rVV10 refined 11.", "r²SCAN+rVV10": {"a_b_c_A": [5.198, 5.14, 5.116], "volume_per_cation_site_A3": 34.18, "by_element": {"Ba": {"coordination": 7.9, "bond_A": 2.56, "bader_charge_e": 1.54}, "Hf": {"coordination": 6.6, "bond_A": 2.135, "bader_charge_e": 2.73}, "W": {"coordination": 4.8, "bond_A": 1.867, "bader_charge_e": 3.09}, "O": {"coordination": 3.0, "bond_A": 2.111, "bader_charge_e": -1.34}}, "rms_shift_from_the_pure_phase_A": 0.32, "share_of_Hf_and_Zr_with_eight_bonds_of_those_that_vacancies_allow": 0.5}, "r²SCAN": {"a_b_c_A": [5.226, 5.149, 5.135]}, "PBEsol": {"a_b_c_A": [5.192, 5.137, 5.114]}, "LDA": {"a_b_c_A": [5.138, 5.093, 5.07]}, "gap_eV": {"r²SCAN+rVV10": 3.17, "r²SCAN": 3.25, "PBEsol": 2.82, "LDA": 2.76, "HSE06": 4.24}, "last_filled_and_first_empty_levels'_shifts_from_the_polar_phase_eV": {"HSE06": [-0.19, 0.33]}}, "non-polar orthorhombic (Pbcn)": {"search": "PET-MAD relaxed 51 starts, of which 51 kept this phase, and r²SCAN+rVV10 refined 2.", "r²SCAN+rVV10": {"a_b_c_A": [5.669, 4.981, 5.177], "volume_per_cation_site_A3": 36.54, "by_element": {"Ba": {"coordination": 6.8, "bond_A": 2.54, "bader_charge_e": 1.56}, "Hf": {"coordination": 5.8, "bond_A": 2.086, "bader_charge_e": 2.73}, "W": {"coordination": 5.4, "bond_A": 1.905, "bader_charge_e": 3.15}, "O": {"coordination": 2.7, "bond_A": 2.067, "bader_charge_e": -1.34}}}, "r²SCAN": {"a_b_c_A": [5.75, 4.958, 5.225]}, "PBEsol": {"a_b_c_A": [5.673, 4.981, 5.172]}, "LDA": {"a_b_c_A": [5.523, 4.964, 5.101]}, "gap_eV": {"r²SCAN+rVV10": 3.18, "r²SCAN": 3.25, "PBEsol": 2.87, "LDA": 2.72, "HSE06": 4.24}, "last_filled_and_first_empty_levels'_shifts_from_the_polar_phase_eV": {"HSE06": [-0.27, 0.26]}}}, "r²SCAN+rVV10_structure_of_the_polar_phase": {"cell_A": [[10.532, 0.0, 0.0], [0.0, 10.157, 0.0], [0.0, 0.0, 10.2]], "fractional_positions": {"Ba": "0.0062 0.9994 0.0020; 0.5049 0.4971 0.4956", "Hf": "0.0177 0.0088 0.5007; 0.9866 0.2464 0.2541; 0.9858 0.2429 0.7490; 0.0109 0.5085 0.0002; 0.0152 0.5094 0.5005; 0.9810 0.7428 0.2584; 0.9808 0.7385 0.7439; 0.2366 0.0117 0.2484; 0.2349 0.0101 0.7484; 0.2623 0.2401 0.9935; 0.2659 0.2338 0.4982; 0.2317 0.5067 0.7562; 0.2723 0.7406 0.9977; 0.2635 0.7508 0.5053; 0.5180 0.0098 0.9998; 0.5150 0.0067 0.4951; 0.4918 0.2360 0.2463; 0.4826 0.2379 0.7541; 0.5159 0.5054 0.0002; 0.4881 0.7454 0.2487; 0.7366 0.0124 0.2505; 0.7370 0.0115 0.7518; 0.7673 0.2496 0.0045; 0.7718 0.2384 0.5018; 0.7367 0.5124 0.2481; 0.7336 0.5058 0.7517; 0.7650 0.7410 0.9993; 0.7646 0.7442 0.4983", "W": "0.2312 0.5130 0.2487; 0.4883 0.7432 0.7492", "O": "0.1430 0.1660 0.1383; 0.1218 0.1444 0.3772; 0.1310 0.1407 0.6227; 0.1356 0.1623 0.8621; 0.0720 0.4263 0.1939; 0.1949 0.4185 0.4143; 0.0710 0.4093 0.6770; 0.1843 0.4158 0.9346; 0.1473 0.6401 0.1312; 0.1108 0.6430 0.3765; 0.1389 0.6394 0.6244; 0.1127 0.6420 0.8769; 0.0821 0.8998 0.2146; 0.1891 0.9145 0.4417; 0.0712 0.9036 0.6779; 0.2055 0.8967 0.9119; 0.3835 0.1195 0.1223; 0.3720 0.0783 0.3730; 0.3828 0.1080 0.6224; 0.3702 0.0995 0.8755; 0.3120 0.3707 0.1825; 0.4204 0.3024 0.4116; 0.3213 0.3496 0.6685; 0.4282 0.3390 0.9320; 0.3851 0.6041 0.1287; 0.3384 0.6235 0.3570; 0.3842 0.6297 0.6494; 0.3709 0.6067 0.8780; 0.3297 0.8519 0.1621; 0.4393 0.8292 0.4331; 0.3317 0.8478 0.6796; 0.4477 0.8323 0.9141; 0.6334 0.1419 0.1208; 0.6179 0.1401 0.3711; 0.6338 0.1363 0.6236; 0.6100 0.1432 0.8760; 0.5672 0.4061 0.1788; 0.7043 0.3922 0.4075; 0.5761 0.4000 0.7116; 0.6853 0.4167 0.9392; 0.6307 0.6410 0.1192; 0.6338 0.6629 0.3622; 0.6309 0.6636 0.6417; 0.6085 0.6486 0.8714; 0.5712 0.9104 0.1786; 0.6841 0.9150 0.4342; 0.5607 0.8987 0.6882; 0.6861 0.9145 0.9314; 0.8681 0.1283 0.1436; 0.8723 0.1051 0.3802; 0.8884 0.1043 0.6273; 0.8489 0.1298 0.8636; 0.8354 0.3628 0.1672; 0.9476 0.3359 0.4345; 0.8219 0.3451 0.6726; 0.9420 0.3381 0.9306; 0.8884 0.6178 0.1234; 0.8690 0.6019 0.3761; 0.8805 0.6063 0.6218; 0.8633 0.5867 0.8767; 0.8235 0.8501 0.1714; 0.9306 0.8388 0.4325; 0.8160 0.8469 0.6730; 0.9160 0.8132 0.9072"}}, "notes_on_the_results": {"doubts": ["The cell that is listed as tetragonal is so only on average. It has distorted with the cell's own period, and only 50% of the Hf and Zr that could have eight bonds keep them. An undistorted tetragonal phase would lie higher."]}, "run_times": ["one phase's search with PET-MAD, and its r²SCAN+rVV10 relaxations in our DFT code, 20 runs (96 atoms): 154 to 1,367 s each on 8 vCPUs (AMD EPYC, AMD EPYC 9755, Intel Xeon, Intel Xeon 6975P-C).", "tighter r²SCAN+rVV10 relaxations of the phases in our DFT code, 13 runs (96 atoms): 63 to 126 s each on 8 vCPUs (AMD EPYC 9755).", "r²SCAN+rVV10 single points in our DFT code, with a search for lower electronic states and Bader charges (96 atoms): 2,282 s on 8 vCPUs (AMD EPYC 9755).", "the phases, bands and saddle relaxed again in r²SCAN, in our DFT code, with steps from PET-MAD (96 atoms): 3,340 s on 8 vCPUs (AMD EPYC 9755).", "tighter r²SCAN relaxations of the phases in our DFT code (96 atoms): 493 s on 8 vCPUs (AMD EPYC 9755).", "r²SCAN single points in our DFT code, with a search for lower electronic states (96 atoms): 1,132 s on 8 vCPUs (AMD EPYC 9755).", "the phases, bands and saddle relaxed again in PBEsol, in our DFT code, with steps from PET-MAD (96 atoms): 3,094 s on 8 vCPUs (AMD EPYC 9755).", "tighter PBEsol relaxations of the phases in our DFT code (96 atoms): 360 s on 8 vCPUs (AMD EPYC 9755).", "PBEsol single points in our DFT code, with a search for lower electronic states (96 atoms): 225 s on 8 vCPUs (AMD EPYC 9755).", "the phases, bands and saddle relaxed again in LDA, in our DFT code, with steps from PET-MAD (96 atoms): 4,114 s on 8 vCPUs (AMD EPYC 9755).", "tighter LDA relaxations of the phases in our DFT code (96 atoms): 333 s on 8 vCPUs (AMD EPYC 9755).", "LDA single points in our DFT code, with a search for lower electronic states (96 atoms): 221 s on 8 vCPUs (AMD EPYC 9755).", "HSE06 single points in our DFT code, with a search for lower electronic states, 3 runs (96 atoms): 83 to 105 s each on one H100.", "r²SCAN+rVV10 single points in our DFT code, with a search for lower electronic states, 2 runs (96 atoms): 207 to 383 s each on 8 vCPUs (AMD EPYC 9755)."]}